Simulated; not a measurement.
{"material": "amorphous SiO₂/largely crystalline HfO₂ with an oxide layer of 50% B and 50% In", "family": "dipole layers between amorphous silica and largely crystalline hafnia", "design": {"dopant": "B", "codopant": "In", "share": 50}, "added_cations_1e14_per_cm2": {"B": 3.63, "In": 3.63}, "method": "Learned potentials made this structure. NEP89 quenched the two films, and PET-MAD relaxed them, and then, with every mass set to 25 u, melted the middle of the stack at 5000 K, held it at 3200 K for 4.5 ps, cooled it to 1400 K in 9 ps and then to 100 K, and relaxed it. r²SCAN at 500 eV (PAW, Γ point, dipole correction) then relaxed it for up to 12 steps, towards 0.12 eV/Å. Atoms tagged 0 stayed where the potentials put them, and those tagged 2 moved as one body. The undoped stacks' and crystalline oxides' values were calculated beforehand in the DFT code, with the same PAW files. A threshold shift is the vacuum step of a blank, which is the same stack with a layer of HfO₂, less this stack's.", "check_against_measurements": "This method missed its check: for six elements, differences between mean shifts were 0.32 V off, where 0.25 was allowed and predicting no change gives 0.44. That supports a large change's direction, and not its size. The other quantities are unchecked. No measured shift was compared for B. No measured shift was compared for In.", "limits": "There is no silicon channel, gate metal or fixed charge, and the layer was put at the interface by hand. The potentials have no explicit long-range electrostatics. PET-MAD's energies favour large dipoles more than r²SCAN's do, so it probably exaggerates differences between layers. The slab's free faces can set its gap. The melt's height is fixed by an assumed volume for each oxide, which the added thickness mostly repeats.", "note": "This is one small glass. Its step scatters from glass to glass by 0.6 to 1.2 V, depending on the layer, so only the mean of many is a prediction. A state's shares are as the DFT code divides it among the atoms, and another division would give other shares.", "zero_of_the_shifts": "The blank only adds HfO₂ to HfO₂, which should shift nothing, yet its vacuum step lies 0.26 ± 0.05 V from that of the stack with no layer, for an unknown cause. So the zero of these shifts is unsure by about that much, and those from the blank were mostly more negative than the measured ones. This layer's mean shift is negative from the blank and positive from the stack with no layer, so the calculation doesn't show which way it moves a threshold.", "threshold_shift_of_all_cells_V": {"mean": -0.071, "standard_error": 0.074, "cells": 126, "mean_from_the_stack_with_no_layer": 0.189}, "r2SCAN": {"vacuum_step_hafnia_less_silica_eV": -1.649, "slab_gap_eV": 3.695, "highest_filled_state_shares": {"Si": 0.05, "O": 0.95, "Hf": 0.0, "B": 0.0, "In": 0.0}, "lowest_empty_state_shares": {"Si": 0.01, "O": 0.54, "Hf": 0.12, "B": 0.02, "In": 0.31}, "threshold_shift_V": -0.326, "largest_force_left_eV_per_angstrom": 0.077, "dopants": {"B": {"effective_coordination_number": 2.93, "oxygen_bond_angstrom": 1.376, "share_of_its_oxygens_on_Si": 0.09, "share_of_its_oxygens_on_Hf": 0.73}, "In": {"effective_coordination_number": 4.78, "oxygen_bond_angstrom": 2.126, "share_of_its_oxygens_on_Si": 0.12, "share_of_its_oxygens_on_Hf": 0.88}}, "Si_O_Si_bridges": 45, "oxygens_on_one_Si": 6, "O_O_bonds": 0}, "structure_from_the_learned_potentials": {"cell_angstrom": [10.5, 10.5, 29.0], "elements": "Si Si O O O Si O Si Si O O Si O O Si O O O O O O Si O O Si Si Si Si O O O Si O O O O Si O Si O O O O O Si O O O Si O O Si O Si O O Si O O O Si O Si O O O O O Si O Si O O O O Hf O Hf O Hf O O Hf O Hf Hf O O Hf O O O Hf O Hf O Hf O O O Hf O Hf O Hf Hf O Hf O O O O O O O O O O O O Hf O O O O Hf Hf O O Hf O O O Hf Hf Hf O Hf O O Hf O O O O B In O In O B In O O B B O O O O O O In O", "tags": "01101100010001111011011010111101100111011111110010010011101000001100010021211111222212222112121221111122111221211121212122121212122221222111221111111111111111111111", "positions_angstrom": [[5.265, 9.789, 6.281], [8.036, 5.301, 9.06], [2.554, 5.006, 14.133], [4.364, 3.748, 6.686], [8.736, 5.213, 10.438], [2.111, 3.53, 14.693], [2.082, 4.79, 7.336], [4.171, 7.804, 8.294], [0.012, 1.104, 7.008], [3.619, 9.194, 11.897], [4.382, 6.175, 8.014], [0.307, 8.926, 6.016], [2.952, 1.602, 7.491], [1.871, 3.901, 16.256], [9.647, 7.934, 11.378], [8.568, 3.346, 13.489], [10.444, 4.903, 17.873], [5.263, 8.869, 7.658], [9.906, 1.368, 12.447], [10.385, 9.228, 12.036], [6.665, 4.502, 8.806], [4.322, 7.804, 11.457], [1.778, 2.904, 9.208], [0.81, 10.486, 6.12], [0.329, 0.082, 12.858], [8.231, 9.89, 6.253], [3.234, 4.936, 11.096], [7.007, 6.985, 12.962], [3.637, 3.725, 12.13], [1.839, 0.48, 12.408], [0.596, 0.721, 8.506], [7.146, 4.043, 13.821], [10.395, 3.832, 11.618], [3.448, 6.298, 5.645], [4.139, 8.991, 5.355], [8.358, 7.629, 12.334], [3.181, 0.231, 11.576], [5.993, 3.055, 11.049], [2.056, 1.378, 8.824], [3.602, 6.387, 11.765], [9.197, 8.302, 9.842], [0.299, 10.426, 14.452], [6.958, 5.372, 12.868], [7.28, 4.637, 18.084], [0.069, 5.065, 10.573], [4.379, 1.22, 12.071], [1.498, 8.148, 5.225], [10.365, 4.466, 8.813], [10.014, 2.936, 12.882], [6.758, 9.815, 5.594], [2.825, 8.132, 7.436], [5.534, 3.618, 9.627], [8.307, 6.558, 8.106], [2.994, 7.885, 5.828], [4.325, 7.979, 9.85], [2.841, 0.54, 9.981], [4.934, 2.733, 12.274], [8.932, 0.849, 6.645], [0.078, 6.624, 11.205], [9.318, 9.075, 5.327], [3.603, 5.219, 6.906], [0.397, 2.699, 6.897], [4.455, 2.186, 7.292], [5.073, 0.924, 6.455], [4.246, 4.549, 9.853], [1.759, 5.051, 10.508], [5.297, 2.321, 8.691], [10.45, 8.149, 7.435], [1.056, 3.74, 8.006], [5.8, 7.695, 12.113], [9.045, 8.014, 8.264], [8.076, 9.159, 7.686], [2.066, 5.682, 23.715], [1.677, 1.885, 19.725], [9.062, 5.682, 23.712], [8.822, 8.466, 17.934], [7.323, 2.024, 17.87], [3.968, 5.864, 19.557], [8.995, 9.745, 20.085], [7.289, 0.603, 19.673], [9.055, 2.873, 23.771], [2.061, 0.432, 23.721], [0.313, 1.724, 23.349], [0.317, 0.47, 21.766], [6.148, 5.982, 16.25], [9.069, 9.561, 22.252], [9.067, 0.434, 23.723], [0.312, 3.197, 21.963], [3.814, 6.972, 23.347], [4.784, 5.202, 17.778], [5.634, 7.087, 19.957], [5.564, 8.122, 23.774], [7.307, 5.986, 19.621], [5.56, 0.432, 23.708], [3.84, 0.773, 15.867], [7.322, 0.465, 21.765], [2.065, 4.31, 22.244], [9.101, 4.599, 20.132], [2.096, 4.99, 19.959], [2.032, 9.878, 19.965], [5.591, 3.303, 18.37], [4.207, 10.321, 18.054], [9.06, 4.308, 22.246], [7.3, 5.718, 21.765], [0.227, 5.838, 19.737], [3.676, 0.926, 19.659], [3.136, 2.248, 14.693], [5.557, 4.312, 22.248], [2.066, 2.874, 23.772], [9.052, 7.08, 19.539], [2.064, 8.124, 23.773], [5.55, 9.8, 20.185], [8.661, 9.202, 16.042], [8.983, 1.79, 19.844], [7.319, 8.443, 21.962], [5.112, 10.242, 14.798], [5.559, 5.68, 23.726], [9.485, 6.841, 16.721], [3.802, 0.463, 21.76], [10.28, 1.961, 17.578], [5.565, 9.554, 22.244], [5.557, 2.872, 23.772], [0.904, 6.993, 18.112], [3.815, 8.439, 21.954], [5.486, 1.958, 16.542], [3.809, 1.723, 23.341], [1.742, 2.746, 17.792], [3.811, 3.186, 21.947], [5.608, 1.816, 19.798], [7.313, 6.972, 23.349], [0.317, 8.443, 21.952], [0.319, 5.72, 21.76], [7.307, 3.192, 21.953], [0.114, 0.574, 19.621], [0.317, 6.976, 23.343], [2.066, 9.56, 22.246], [3.818, 5.716, 21.763], [5.385, 8.59, 18.528], [2.129, 1.032, 17.016], [4.944, 7.912, 16.418], [7.31, 1.726, 23.343], [9.069, 8.122, 23.775], [3.67, 2.73, 18.502], [5.576, 4.512, 20.116], [0.678, 3.114, 14.019], [3.469, 5.853, 14.699], [8.944, 3.364, 18.35], [2.938, 9.206, 16.07], [6.831, 9.405, 15.235], [5.886, 3.018, 13.555], [10.461, 6.242, 17.356], [9.784, 0.504, 16.062], [4.704, 5.444, 15.042], [6.864, 7.368, 14.561], [6.841, 1.652, 16.586], [3.708, 8.095, 15.766], [3.116, 7.172, 14.95], [7.171, 4.514, 15.374], [0.022, 9.772, 17.926], [7.153, 9.756, 18.146], [7.654, 1.101, 15.679], [6.992, 7.252, 17.836], [2.044, 8.97, 17.968], [3.504, 7.644, 18.764]]}, "structure_after_r2SCAN": {"cell_angstrom": [10.5, 10.5, 29.0], "elements": "Si Si O O O Si O Si Si O O Si O O Si O O O O O O Si O O Si Si Si Si O O O Si O O O O Si O Si O O O O O Si O O O Si O O Si O Si O O Si O O O Si O Si O O O O O Si O Si O O O O Hf O Hf O Hf O O Hf O Hf Hf O O Hf O O O Hf O Hf O Hf O O O Hf O Hf O Hf Hf O Hf O O O O O O O O O O O O Hf O O O O Hf Hf O O Hf O O O Hf Hf Hf O Hf O O Hf O O O O B In O In O B In O O B B O O O O O O In O", "tags": "01101100010001111011011010111101100111011111110010010011101000001100010021211111222212222112121221111122111221211121212122121212122221222111221111111111111111111111", "positions_angstrom": [[5.265, 9.789, 6.281], [8.049, 5.282, 9.029], [2.252, 4.93, 13.943], [4.364, 3.748, 6.686], [8.713, 5.19, 10.421], [1.807, 3.503, 14.598], [2.082, 4.79, 7.336], [4.171, 7.804, 8.294], [0.012, 1.104, 7.008], [3.456, 9.144, 11.898], [4.382, 6.175, 8.014], [0.307, 8.926, 6.016], [2.952, 1.602, 7.491], [1.586, 3.937, 16.148], [9.554, 7.866, 11.396], [8.353, 3.325, 13.312], [9.936, 4.838, 17.654], [5.263, 8.869, 7.658], [9.732, 1.317, 12.337], [10.255, 9.178, 12.037], [6.665, 4.502, 8.806], [4.226, 7.8, 11.441], [1.783, 2.904, 9.206], [0.81, 10.486, 6.12], [0.163, 0.054, 12.805], [8.231, 9.89, 6.253], [3.185, 4.916, 11.047], [6.857, 6.959, 12.914], [3.529, 3.67, 12.048], [1.693, 0.439, 12.396], [0.596, 0.721, 8.506], [6.954, 4.025, 13.707], [10.358, 3.756, 11.55], [3.448, 6.298, 5.645], [4.139, 8.991, 5.355], [8.25, 7.548, 12.335], [3.053, 0.19, 11.581], [5.917, 3.013, 11.042], [2.056, 1.378, 8.824], [3.583, 6.348, 11.743], [9.16, 8.25, 9.851], [0.055, 10.43, 14.402], [6.745, 5.353, 12.757], [6.752, 4.607, 17.89], [0.028, 5.042, 10.568], [4.262, 1.161, 12.075], [1.498, 8.148, 5.225], [10.365, 4.466, 8.813], [9.815, 2.887, 12.77], [6.758, 9.815, 5.594], [2.825, 8.132, 7.436], [5.519, 3.622, 9.617], [8.307, 6.558, 8.106], [2.994, 7.885, 5.828], [4.269, 8.0, 9.845], [2.793, 0.518, 9.986], [4.809, 2.677, 12.222], [8.932, 0.849, 6.645], [0.012, 6.573, 11.266], [9.318, 9.075, 5.327], [3.603, 5.219, 6.906], [0.397, 2.699, 6.897], [4.455, 2.186, 7.292], [5.073, 0.924, 6.455], [4.223, 4.548, 9.819], [1.714, 5.07, 10.475], [5.297, 2.321, 8.691], [10.45, 8.149, 7.435], [1.056, 3.74, 8.006], [5.712, 7.763, 12.077], [9.045, 8.014, 8.264], [8.076, 9.159, 7.686], [1.519, 5.637, 23.511], [1.161, 1.847, 19.551], [8.514, 5.636, 23.508], [8.316, 8.447, 17.79], [6.824, 1.997, 17.702], [3.434, 5.807, 19.333], [8.455, 9.694, 19.86], [6.754, 0.569, 19.473], [8.508, 2.827, 23.567], [1.513, 0.386, 23.517], [-0.234, 1.678, 23.145], [-0.231, 0.424, 21.562], [5.819, 5.932, 16.088], [8.521, 9.516, 22.048], [8.519, 0.388, 23.519], [-0.235, 3.151, 21.759], [3.266, 6.926, 23.144], [4.286, 5.16, 17.592], [5.084, 7.036, 19.773], [5.016, 8.076, 23.571], [6.768, 5.948, 19.438], [5.012, 0.386, 23.504], [3.362, 0.676, 15.726], [6.774, 0.419, 21.561], [1.517, 4.264, 22.04], [8.581, 4.543, 19.923], [1.556, 4.926, 19.76], [1.5, 9.824, 19.777], [5.054, 3.254, 18.177], [3.675, 10.272, 17.864], [8.512, 4.262, 22.042], [6.752, 5.673, 21.561], [-0.31, 5.795, 19.536], [3.143, 0.883, 19.467], [2.808, 2.218, 14.586], [5.009, 4.266, 22.044], [1.519, 2.828, 23.568], [8.528, 7.035, 19.386], [1.516, 8.078, 23.57], [5.02, 9.757, 19.981], [8.231, 9.195, 15.888], [8.455, 1.746, 19.662], [6.771, 8.397, 21.759], [4.65, 10.164, 14.661], [5.012, 5.634, 23.522], [8.894, 6.778, 16.581], [3.254, 0.417, 21.556], [9.784, 1.933, 17.412], [5.017, 9.508, 22.04], [5.009, 2.826, 23.568], [0.358, 6.945, 17.909], [3.268, 8.393, 21.751], [5.002, 1.871, 16.388], [3.261, 1.677, 23.137], [1.224, 2.736, 17.617], [3.264, 3.141, 21.743], [5.08, 1.774, 19.609], [6.766, 6.926, 23.146], [-0.231, 8.397, 21.749], [-0.229, 5.674, 21.556], [6.759, 3.146, 21.749], [-0.405, 0.554, 19.431], [-0.231, 6.93, 23.139], [1.518, 9.514, 22.042], [3.271, 5.67, 21.56], [4.861, 8.528, 18.338], [1.623, 1.015, 16.843], [4.511, 7.858, 16.244], [6.762, 1.68, 23.14], [8.522, 8.076, 23.571], [3.15, 2.682, 18.329], [5.045, 4.464, 19.926], [0.359, 3.049, 14.006], [3.162, 5.798, 14.489], [8.424, 3.331, 18.138], [2.47, 9.106, 15.884], [6.39, 9.383, 15.091], [5.711, 2.976, 13.525], [9.914, 6.186, 17.155], [9.356, 0.476, 15.89], [4.4, 5.402, 14.852], [6.592, 7.308, 14.506], [6.362, 1.61, 16.416], [3.288, 8.029, 15.572], [2.77, 7.111, 14.708], [6.952, 4.51, 15.253], [-0.467, 9.734, 17.758], [6.619, 9.728, 17.93], [7.203, 1.086, 15.52], [6.499, 7.227, 17.71], [1.527, 8.916, 17.761], [2.971, 7.593, 18.56]]}, "run_times": ["melt and quench of 2 cells with the learned potential PET-MAD, 64 runs (164 atoms): 2,041 to 6,182 s each on 4 vCPUs (AMD EPYC, Intel Xeon).", "r²SCAN relaxation, 128 runs (164 atoms): 115 to 1,090 s each on 16 vCPUs (AMD EPYC, Intel Xeon).", "HSE06 single point, 4 runs (164 atoms): 442 to 849 s each on 16 vCPUs (AMD EPYC, Intel Xeon)."]}